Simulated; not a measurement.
{"formula": "La3FeAg", "space_group": "C2/m", "property": "magnetic ground state among collinear orders", "method": {"name": "r²SCAN", "program": "dft", "known_error": "On metals of V to Ni other than oxides and halides in our tests, it told rightly whether a magnet has a net moment or is an antiferromagnet in 82 of 96, made strong magnets' net moments 14% too large on average, and gave moments to 13 of 22 that have no magnetic order. Its competing phases and elements may have used any of our builds. Put on one zero, their energies agreed within 0.13 meV per atom in nine of ten, but about one magnetic run in fifty ended in another state."}, "notes": ["The moments are spins alone, and a site's is that within a sphere whose radius is about 0.4 of its atom's shortest bond.", "A label such as La1 counts that element's sites, in the structure's order.", "Moments that are too large can reverse the polarisation's sign, as they do in iron.", "r²SCAN puts the magnetic metals Cr, Fe and Co too low in energy beside many of their compounds, so one that has been made can seem unstable, most of all where that element is among its competing phases.", "In our tests r²SCAN made most magnetic metals' net moments too large, a few by over half. A weak moment can be several times too large, and even a large one may not be real."], "caution": "Some of these results are doubtful; see the notes after them.", "structure": {"cell": {"a": 16.741, "b": 4.055, "c": 8.723, "beta": 95.82}, "sites": [["La", "4i", 0.0596, 0, 0.3063], ["La", "4i", 0.2374, 0, 0.6909], ["La", "4i", 0.3982, 0, 0.0532], ["Fe", "4i", 0.2229, 0, 0.0469], ["Ag", "4i", 0.4137, 0, 0.4239]], "relaxed_in": "r²SCAN", "starting_structure": "a calculated one from the Alexandria database"}, "values": {"magnetic_order": "ferromagnetic", "kind_of_order_is_decided_in_this_method": true, "net_moment_μB_per_formula_unit": 2.32, "magnetisation_T": 0.18, "site_moments_μB": {"La1": 0.1, "La2": -0.07, "La3": -0.11, "Fe": 2.46}, "spin_polarisation_at_fermi_level_percent": -4, "list_of_orders": [{"order": "parallel spins", "energy_meV_per_magnetic_atom": 0}, {"order": "spins opposed in none of the Fe–Fe pairs at 2.40 Å, all at 7.42 Å and all at 8.12 Å", "energy_meV_per_magnetic_atom": 22}, {"order": "spins opposed in none of the Fe–Fe pairs at 2.40 Å, all at 7.42 Å and half at 8.12 Å", "energy_meV_per_magnetic_atom": 23}, {"order": "spins opposed in none of the Fe–Fe pairs at 2.40 Å, all at 7.42 Å and none at 8.12 Å", "energy_meV_per_magnetic_atom": 23}, {"order": "spins opposed in all of the Fe–Fe pairs at 2.40 Å, all at 7.42 Å and none at 8.12 Å", "energy_meV_per_magnetic_atom": 306}]}, "ground_state": {"method": "r²SCAN", "program": "dft", "energy_above_hull_meV_per_atom": 93}, "notes_on_the_results": {"notes": ["By their coarse meshes of k-points, the list's energies can be several meV off.", "The polarisation is averaged over about 0.1 eV, and is negative since it favours the minority spin.", "This is the lowest state found from 12 collinear starts. The list's distances and energies, per Fe, are from rougher runs with fewer k-points, on the structure relaxed from parallel spins. With the two compared states relaxed and with the full k-points, the best other state lies 10.8 meV per Fe higher. The list leaves out further states, from +41 up."]}}